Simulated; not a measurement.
{"formula": "Mg3ZrIn4", "space_group": "I4/mmm", "property": "relaxed structure and formation energy", "method": {"name": "r²SCAN", "program": "dft", "known_error": "On alloys and other crystals with few anions or none in our tests, it missed measured formation enthalpies by 0.05 eV per atom and volumes by 1.5% on average. Its competing phases and elements may have used any of our builds. Put on one zero, their energies agreed within 0.13 meV per atom in nine of ten, but about one magnetic run in fifty ended in another state."}, "notes": ["A learned potential took the relaxation's first steps, and DFT finished it. No distortion of lower symmetry was looked for, except any that an order of spins or orbitals brings, so the crystal may be unstable against one.", "The hull is built from a list of measured and predicted phases of these elements, in the same method. Most of those were relaxed by a learned potential and then loosely by DFT, which in a few left the potential's cell as it was.", "In our tests the cohesive energies of 22 transition metals missed by 0.4 eV per atom on average, and a compound carries its elements' errors in proportion.", "The states at the Fermi level are averaged over about 0.1 eV.", "A label such as Mg1 counts that element's sites, in the structure's order.", "The formation energy is relative to hcp Mg, ω-Zr (lower in r²SCAN than its usual form) and tetragonal In.", "Our list of phases has no other structure of this formula, so none was compared."], "values": {"formation_energy_eV_per_atom": -0.191, "energy_above_hull_meV_per_atom": 64, "cohesive_energy_eV_per_atom": 2.74, "band_gap_eV": 0.0, "states_at_fermi_level_per_eV_per_atom": 0.42, "unenhanced_sommerfeld_coefficient_mJ_per_K2_per_mol_of_atoms": 0.99, "density_g_per_cm3": 5.88, "volume_Å3_per_atom": 22.02, "magnetic_order": "none", "dimensions_of_bonding": 3, "is_polar": false, "nearest_neighbours_Å": {"Mg–In": 3.12, "Zr–In": 3.13}, "neighbours": {"Mg1": "8 In at 3.13 Å and 4 Zr at 3.15 Å [cuboctahedron]", "Mg2": "8 In (4 at 3.12 and 4 at 3.18 Å) and 4 Mg at 3.15 Å [cuboctahedron]", "Zr": "8 In at 3.13 Å and 4 Mg at 3.15 Å [cuboctahedron]", "In": "6 Mg (2 at 3.12, 2 at 3.13 and 2 at 3.18 Å), 2 Zr at 3.13 Å and 4 In at 3.15 Å [cuboctahedron]"}, "lowest_mixture_of_other_formulas": [{"formula": "MgIn", "space_group": "P4/mmm", "share_of_atoms": 0.5, "formation_energy_eV_per_atom": -0.136, "structure_is_from": "the Materials Project"}, {"formula": "MgZrIn2", "space_group": "P4/mmm", "share_of_atoms": 0.5, "formation_energy_eV_per_atom": -0.374, "structure_is_from": "Alexandria"}], "energy_above_that_mixture_meV_per_atom": 64}, "structure": {"cell": {"a": 4.46, "c": 17.71}, "sites": [["Mg", "2a", 0, 0, 0], ["Mg", "4e", 0, 0, 0.2522], ["Zr", "2b", 0, 0, 0.5], ["In", "8g", 0, 0.5, 0.1243]], "relaxed_in": "r²SCAN", "before_relaxation": {"source": "a calculated one from the Alexandria database", "space_group": "I4/mmm", "cell": {"a": 4.545, "c": 17.489}, "sites": [["Mg", "2a", 0, 0, 0], ["Mg", "4e", 0, 0, 0.252], ["Zr", "2b", 0, 0, 0.5], ["In", "8g", 0, 0.5, 0.1244]]}}, "notes_on_the_results": {"notes": ["No lower state came from starting with parallel or opposed spins."]}, "run_times": {"relaxation_and_ground_state": ["The learned potential PET-MAD, first guess at the structure, which DFT may not use (8 atoms): 14 s on 4 vCPUs (AMD EPYC).", "r²SCAN single point, 7 runs: from 6 s (8 atoms, 200 k-points, light settings) to 20 s (16 atoms, 100 k-points, spin-polarised, light settings) on 4 vCPUs (AMD EPYC), summing to 74 s.", "r²SCAN single point, 2 runs (16 atoms, 100 k-points, spin-polarised, light settings): 9 to 13 s each on 16 vCPUs (AMD EPYC).", "r²SCAN relaxation (8 atoms, 243 k-points, 5 steps): 15 s on 4 vCPUs (AMD EPYC).", "r²SCAN single point with band energies (8 atoms, 243 k-points, bands at 127 k-points): 15 s on 4 vCPUs (AMD EPYC).", "Together these used 14 vCPU-minutes."]}}